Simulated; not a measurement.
{"formula": "Mg14HfCu", "space_group": "Amm2", "property": "Bader charges", "method": {"name": "r²SCAN, with Bader's analysis of the density", "program": "our DFT code", "known_error": "In our tests on over 100 crystals, our DFT code's and VASP's mean charges of an element differed by 0.01 e in the median, and by about 0.3 e at most, in perchlorates, where our DFT code's match a calculation with all the electrons."}, "notes": ["Sites are numbered by element in the order of the structure's list, and are given only where an element's atoms differ by 0.05 e or more.", "A Bader charge is not an oxidation state: in a salt it's usually smaller, and in an alloy it also counts how the atoms share the space.", "Our own script averages the atoms' charges, and gives any maximum of the density on a bond between two like atoms of a non-metal or metalloid to those atoms.", "Electrons between the atoms, as in an electride, count as an atom's unless the density has a maximum there.", "The values leave out spin–orbit coupling."], "caution": "The crystal's structure or ground state is in some doubt; see the notes after the results.", "structure": {"cell": {"a": 10.019, "b": 6.148, "c": 11.113}, "sites": [["Mg", "2a", 0, 0, 0], ["Mg", "2a", 0, 0, 0.4979], ["Mg", "4c", 0.2474, 0, 0.6615], ["Mg", "4c", 0.2769, 0, 0.1499], ["Mg", "4d", 0, 0.2452, 0.2488], ["Mg", "4e", 0.5, 0.2394, 0.7625], ["Mg", "8f", 0.258, 0.2489, 0.4139], ["Hf", "2b", 0.5, 0, 0.5114], ["Cu", "2b", 0.5, 0, 0.9857]], "relaxed_in": "r²SCAN", "starting_structure": "a calculated one from the Alexandria database"}, "values": {"mean_charges_e": {"Mg": 0.65, "Hf": -4.8, "Cu": -2.97}, "charges_of_unlike_sites_e": {"Mg1": 0.16, "Mg2": -0.89, "Mg3": 0.37, "Mg4": 0.99, "Mg5": 0.4, "Mg6": 1.08, "Mg7": 1.02}, "mean_basin_volumes_Å3": {"Mg": 15.6, "Hf": 70.4, "Cu": 41.0}, "electrons_outside_the_atoms_per_formula_unit": 1.28}, "ground_state": {"method": "r²SCAN", "program": "our DFT code", "energy_above_hull_meV_per_atom": 85, "magnetic_order": "none"}, "notes_on_the_results": {"notes": ["The density has maxima away from the nuclei, whose 1.28 electrons per formula unit belong to no atom.", "The basins leave out 4% of the cell, where the density is under 0.001 electrons per bohr³ or belongs to no atom.", "The remaining notes are on the crystal's structure and ground state.", "Learned potentials relaxed some other structures of this formula and put them higher, and DFT didn't calculate them, so one may still be lower."]}, "run_times": {"this_property": ["Our DFT code, r²SCAN single point with Bader charges (16 atoms, 847 k-points): 90 s on 16 vCPUs (AMD EPYC)."]}}